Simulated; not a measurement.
{"series": "exchange with a surface group, as the crystal changes (reaction: Al(CH₃)₃(g) + NH₂* → NH(Al(CH₃)₂)* + CH₄(g); face: (10-10); cover of the other sites: none; other atom's group: H)", "what_changes": "the crystal", "about": "These values are gathered from the members' own records, and the series may have further members that aren't given here. A pair of members is compared in the methods that have both. The methods disagree on it if two put it in opposite orders, each by more than any stated margin, and it's otherwise too close to tell if one is within that margin. Signs are counted likewise. A percentage is null where the mean size is within the margin. Agreement between methods doesn't show that they're right.", "quantities": [{"quantity": "the barrier from the lowest earlier minimum on the surface to the saddle, in eV", "methods_and_checks": ["Plane-wave PAW DFT on slabs in the DFT code, with no zero-point terms. A learned potential proposed the structures, r²SCAN+rVV10 converged them, and any other method is a single point on those. This sort of step hasn't been checked against measurements. Where 17 of our saddles' energies from the gas were set against experiments, mostly for small molecules on silicon and metals, r²SCAN+rVV10 was off by 0.38 eV on average (70% of their mean size), and too low in 16. On the same structures the error was 0.30 eV (55%) in rev-vdW-DF2, 0.28 eV (51%) in RPBE. RPBE has no dispersion term, so can put a state that dispersion binds, as it does a large adsorbed molecule, far too high. The methods' agreement is therefore also counted without it."], "members": [{"member": "AlN, at a surface Al atom", "note": "Its own record lists a doubt. Its barrier is out of a deeper well, in which a ligand has passed to the surface. In its lowest product a fragment is also bonded to a further atom of the surface, and other members may have missed such a form.", "r²SCAN+rVV10": 1.84, "HSE06-D3(BJ)": 1.91, "rev-vdW-DF2": 1.77, "RPBE": 1.84, "ωB97M-V": 2.05}, {"member": "GaN, at a surface Ga atom", "note": "Its own record lists a doubt. In its lowest product a fragment is also bonded to a further atom of the surface, and other members may have missed such a form.", "r²SCAN+rVV10": 1.75, "HSE06-D3(BJ)": 1.8, "rev-vdW-DF2": 1.71, "RPBE": 1.7, "ωB97M-V": 1.94}, {"member": "InN, at a surface In atom", "note": "Its own record lists a doubt.", "r²SCAN+rVV10": 1.55, "HSE06-D3(BJ)": 1.65, "rev-vdW-DF2": 1.43, "RPBE": 1.45}], "agreement": {"margin": 0.03, "all methods but RPBE": {"on_each_member's_sign": {"agree": 3, "disagree": 0}, "on_each_pair's_order": {"agree": 3, "disagree": 0}}, "all methods": {"on_each_member's_sign": {"agree": 3, "disagree": 0}, "on_each_pair's_order": {"agree": 3, "disagree": 0}}, "HSE06-D3(BJ) against r²SCAN+rVV10": {"on_each_member's_sign": {"agree": 3, "disagree": 0}, "on_each_pair's_order": {"agree": 3, "disagree": 0}, "mean_difference": 0.0733, "mean_absolute_difference_as_percent_of_the_mean_size": 4.3, "mean_absolute_difference_in_changes_between_members_as_percent_of_their_mean_size": 17.2}, "rev-vdW-DF2 against r²SCAN+rVV10": {"on_each_member's_sign": {"agree": 3, "disagree": 0}, "on_each_pair's_order": {"agree": 3, "disagree": 0}, "mean_difference": -0.0767, "mean_absolute_difference_as_percent_of_the_mean_size": 4.5, "mean_absolute_difference_in_changes_between_members_as_percent_of_their_mean_size": 27.6}, "ωB97M-V against r²SCAN+rVV10": {"on_each_member's_sign": {"agree": 2, "disagree": 0}, "on_each_pair's_order": {"agree": 1, "disagree": 0}, "mean_difference": 0.2, "mean_absolute_difference_as_percent_of_the_mean_size": 11.1, "mean_absolute_difference_in_changes_between_members_as_percent_of_their_mean_size": 22.2}, "RPBE against r²SCAN+rVV10": {"on_each_member's_sign": {"agree": 3, "disagree": 0}, "on_each_pair's_order": {"agree": 3, "disagree": 0}, "mean_difference": -0.05, "mean_absolute_difference_as_percent_of_the_mean_size": 2.9, "mean_absolute_difference_in_changes_between_members_as_percent_of_their_mean_size": 34.5}}}, {"quantity": "the largest rise on the whole way from the reactants to the products, any desorption included, in eV", "methods_and_checks": ["Plane-wave PAW DFT on slabs in the DFT code, with no zero-point terms. A learned potential proposed the structures, r²SCAN+rVV10 converged them, and any other method is a single point on those. This sort of step hasn't been checked against measurements. Where 17 of our saddles' energies from the gas were set against experiments, mostly for small molecules on silicon and metals, r²SCAN+rVV10 was off by 0.38 eV on average (70% of their mean size), and too low in 16. On the same structures the error was 0.30 eV (55%) in rev-vdW-DF2, 0.28 eV (51%) in RPBE. RPBE has no dispersion term, so can put a state that dispersion binds, as it does a large adsorbed molecule, far too high. The methods' agreement is therefore also counted without it."], "members": [{"member": "AlN, at a surface Al atom", "note": "Its own record lists a doubt. Its barrier is out of a deeper well, in which a ligand has passed to the surface. In its lowest product a fragment is also bonded to a further atom of the surface, and other members may have missed such a form.", "r²SCAN+rVV10": 1.84, "HSE06-D3(BJ)": 1.91, "rev-vdW-DF2": 1.77, "RPBE": 1.84, "ωB97M-V": 2.05}, {"member": "GaN, at a surface Ga atom", "note": "Its own record lists a doubt. In its lowest product a fragment is also bonded to a further atom of the surface, and other members may have missed such a form.", "r²SCAN+rVV10": 1.75, "HSE06-D3(BJ)": 1.8, "rev-vdW-DF2": 1.71, "RPBE": 1.7, "ωB97M-V": 1.94}, {"member": "InN, at a surface In atom", "note": "Its own record lists a doubt.", "r²SCAN+rVV10": 1.55, "HSE06-D3(BJ)": 1.65, "rev-vdW-DF2": 1.43, "RPBE": 1.45}], "agreement": {"margin": 0.03, "all methods but RPBE": {"on_each_member's_sign": {"agree": 3, "disagree": 0}, "on_each_pair's_order": {"agree": 3, "disagree": 0}}, "all methods": {"on_each_member's_sign": {"agree": 3, "disagree": 0}, "on_each_pair's_order": {"agree": 3, "disagree": 0}}, "HSE06-D3(BJ) against r²SCAN+rVV10": {"on_each_member's_sign": {"agree": 3, "disagree": 0}, "on_each_pair's_order": {"agree": 3, "disagree": 0}, "mean_difference": 0.0733, "mean_absolute_difference_as_percent_of_the_mean_size": 4.3, "mean_absolute_difference_in_changes_between_members_as_percent_of_their_mean_size": 17.2}, "rev-vdW-DF2 against r²SCAN+rVV10": {"on_each_member's_sign": {"agree": 3, "disagree": 0}, "on_each_pair's_order": {"agree": 3, "disagree": 0}, "mean_difference": -0.0767, "mean_absolute_difference_as_percent_of_the_mean_size": 4.5, "mean_absolute_difference_in_changes_between_members_as_percent_of_their_mean_size": 27.6}, "ωB97M-V against r²SCAN+rVV10": {"on_each_member's_sign": {"agree": 2, "disagree": 0}, "on_each_pair's_order": {"agree": 1, "disagree": 0}, "mean_difference": 0.2, "mean_absolute_difference_as_percent_of_the_mean_size": 11.1, "mean_absolute_difference_in_changes_between_members_as_percent_of_their_mean_size": 22.2}, "RPBE against r²SCAN+rVV10": {"on_each_member's_sign": {"agree": 3, "disagree": 0}, "on_each_pair's_order": {"agree": 3, "disagree": 0}, "mean_difference": -0.05, "mean_absolute_difference_as_percent_of_the_mean_size": 2.9, "mean_absolute_difference_in_changes_between_members_as_percent_of_their_mean_size": 34.5}}}, {"quantity": "the saddle's energy from the gas, in eV", "methods_and_checks": ["Plane-wave PAW DFT on slabs in the DFT code, with no zero-point terms. A learned potential proposed the structures, r²SCAN+rVV10 converged them, and any other method is a single point on those. This sort of step hasn't been checked against measurements. Where 17 of our saddles' energies from the gas were set against experiments, mostly for small molecules on silicon and metals, r²SCAN+rVV10 was off by 0.38 eV on average (70% of their mean size), and too low in 16. On the same structures the error was 0.30 eV (55%) in rev-vdW-DF2, 0.28 eV (51%) in RPBE. RPBE has no dispersion term, so can put a state that dispersion binds, as it does a large adsorbed molecule, far too high. The methods' agreement is therefore also counted without it."], "members": [{"member": "AlN, at a surface Al atom", "note": "Its own record lists a doubt. Its barrier is out of a deeper well, in which a ligand has passed to the surface. In its lowest product a fragment is also bonded to a further atom of the surface, and other members may have missed such a form.", "r²SCAN+rVV10": -1.29, "HSE06-D3(BJ)": -1.49, "rev-vdW-DF2": -1.01, "RPBE": 0.13, "ωB97M-V": -1.1}, {"member": "GaN, at a surface Ga atom", "note": "Its own record lists a doubt. In its lowest product a fragment is also bonded to a further atom of the surface, and other members may have missed such a form.", "r²SCAN+rVV10": -0.51, "HSE06-D3(BJ)": -0.59, "rev-vdW-DF2": -0.23, "RPBE": 0.59, "ωB97M-V": -0.32}, {"member": "InN, at a surface In atom", "note": "Its own record lists a doubt.", "r²SCAN+rVV10": -1.26, "HSE06-D3(BJ)": -1.31, "rev-vdW-DF2": -0.95, "RPBE": 0.19}], "agreement": {"margin": 0.03, "all methods but RPBE": {"on_each_member's_sign": {"agree": 3, "disagree": 0}, "on_each_pair's_order": {"agree": 2, "disagree": 0, "too_close_to_tell": 1}}, "all methods": {"on_each_member's_sign": {"agree": 0, "disagree": 3}, "on_each_pair's_order": {"agree": 2, "disagree": 0, "too_close_to_tell": 1}}, "HSE06-D3(BJ) against r²SCAN+rVV10": {"on_each_member's_sign": {"agree": 3, "disagree": 0}, "on_each_pair's_order": {"agree": 2, "disagree": 0, "too_close_to_tell": 1}, "mean_difference": -0.11, "mean_absolute_difference_as_percent_of_the_mean_size": 10.8, "mean_absolute_difference_in_changes_between_members_as_percent_of_their_mean_size": 19.2}, "rev-vdW-DF2 against r²SCAN+rVV10": {"on_each_member's_sign": {"agree": 3, "disagree": 0}, "on_each_pair's_order": {"agree": 2, "disagree": 0, "too_close_to_tell": 1}, "mean_difference": 0.29, "mean_absolute_difference_as_percent_of_the_mean_size": 28.4, "mean_absolute_difference_in_changes_between_members_as_percent_of_their_mean_size": 3.8}, "ωB97M-V against r²SCAN+rVV10": {"on_each_member's_sign": {"agree": 2, "disagree": 0}, "on_each_pair's_order": {"agree": 1, "disagree": 0}, "mean_difference": 0.19, "mean_absolute_difference_as_percent_of_the_mean_size": 21.1, "mean_absolute_difference_in_changes_between_members_as_percent_of_their_mean_size": 0.0}, "RPBE against r²SCAN+rVV10": {"on_each_member's_sign": {"agree": 0, "disagree": 3}, "on_each_pair's_order": {"agree": 2, "disagree": 0, "too_close_to_tell": 1}, "mean_difference": 1.32, "mean_absolute_difference_as_percent_of_the_mean_size": 129.7, "mean_absolute_difference_in_changes_between_members_as_percent_of_their_mean_size": 44.9}}}, {"quantity": "the adsorption energy, in eV"}, {"quantity": "the reaction energy, in eV", "methods_and_checks": ["Plane-wave PAW DFT on slabs in the DFT code, with no zero-point terms. A learned potential proposed the structures, r²SCAN+rVV10 converged them, and any other method is a single point on those. This sort of step hasn't been checked against measurements. Where 17 of our saddles' energies from the gas were set against experiments, mostly for small molecules on silicon and metals, r²SCAN+rVV10 was off by 0.38 eV on average (70% of their mean size), and too low in 16. On the same structures the error was 0.30 eV (55%) in rev-vdW-DF2, 0.28 eV (51%) in RPBE. RPBE has no dispersion term, so can put a state that dispersion binds, as it does a large adsorbed molecule, far too high. The methods' agreement is therefore also counted without it."], "members": [{"member": "AlN, at a surface Al atom", "note": "Its own record lists a doubt. Its barrier is out of a deeper well, in which a ligand has passed to the surface. In its lowest product a fragment is also bonded to a further atom of the surface, and other members may have missed such a form.", "r²SCAN+rVV10": -2.45, "HSE06-D3(BJ)": -2.62, "rev-vdW-DF2": -2.25, "RPBE": -1.6, "ωB97M-V": -2.47}, {"member": "GaN, at a surface Ga atom", "note": "Its own record lists a doubt. In its lowest product a fragment is also bonded to a further atom of the surface, and other members may have missed such a form.", "r²SCAN+rVV10": -2.41, "HSE06-D3(BJ)": -2.54, "rev-vdW-DF2": -2.2, "RPBE": -1.53, "ωB97M-V": -2.43}, {"member": "InN, at a surface In atom", "note": "Its own record lists a doubt.", "r²SCAN+rVV10": -2.57, "HSE06-D3(BJ)": -2.68, "rev-vdW-DF2": -2.31, "RPBE": -1.65}], "agreement": {"margin": 0.03, "all methods but RPBE": {"on_each_member's_sign": {"agree": 3, "disagree": 0}, "on_each_pair's_order": {"agree": 3, "disagree": 0}}, "all methods": {"on_each_member's_sign": {"agree": 3, "disagree": 0}, "on_each_pair's_order": {"agree": 3, "disagree": 0}}, "HSE06-D3(BJ) against r²SCAN+rVV10": {"on_each_member's_sign": {"agree": 3, "disagree": 0}, "on_each_pair's_order": {"agree": 3, "disagree": 0}, "mean_difference": -0.137, "mean_absolute_difference_as_percent_of_the_mean_size": 5.5, "mean_absolute_difference_in_changes_between_members_as_percent_of_their_mean_size": 37.5}, "rev-vdW-DF2 against r²SCAN+rVV10": {"on_each_member's_sign": {"agree": 3, "disagree": 0}, "on_each_pair's_order": {"agree": 3, "disagree": 0}, "mean_difference": 0.223, "mean_absolute_difference_as_percent_of_the_mean_size": 9.0, "mean_absolute_difference_in_changes_between_members_as_percent_of_their_mean_size": 37.5}, "ωB97M-V against r²SCAN+rVV10": {"on_each_member's_sign": {"agree": 2, "disagree": 0}, "on_each_pair's_order": {"agree": 1, "disagree": 0}, "mean_difference": -0.02, "mean_absolute_difference_as_percent_of_the_mean_size": 0.8, "mean_absolute_difference_in_changes_between_members_as_percent_of_their_mean_size": 0.0}, "RPBE against r²SCAN+rVV10": {"on_each_member's_sign": {"agree": 3, "disagree": 0}, "on_each_pair's_order": {"agree": 3, "disagree": 0}, "mean_difference": 0.883, "mean_absolute_difference_as_percent_of_the_mean_size": 35.7, "mean_absolute_difference_in_changes_between_members_as_percent_of_their_mean_size": 43.7}}}]}